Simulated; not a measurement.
{"formula": "Na2Ru3O8", "space_group": "C2/m", "property": "magnetic ground state among collinear orders", "method": {"name": "r²SCAN", "program": "dft", "known_error": "On insulators without a U in our tests, it told rightly whether a magnet has a net moment or is an antiferromagnet in 124 of 135, missed measured ordered moments by 0.4 μB on average, and gave an order to 9 of 22 that really have none. Its competing phases and elements may have used any of our builds. Put on one zero, their energies agreed within 0.13 meV per atom in nine of ten, but about one magnetic run in fifty ended in another state."}, "notes": ["The moments are spins alone, and a site's is that within a sphere whose radius is about 0.4 of its atom's shortest bond. That holds only a third to three quarters of a 4d or 5d ion's spin.", "A label such as Ru1 counts that element's sites, in the structure's order."], "caution": "Some of these results are doubtful; see the notes after them.", "values": {"magnetic_order": "antiferromagnetic", "kind_of_order_is_decided_in_this_method": false, "net_moment_μB_per_formula_unit": 0.0, "site_moments_μB": {"Ru1": [1.42, -1.42], "Ru2": [1.22, -1.22], "O1": [0.07, -0.07], "O2": [0.25, -0.25], "O3": [0.06, -0.06]}, "list_of_orders": [{"order": "the ground state's order (spins opposed in none of the Ru2–Ru2 pairs at 2.71 Å, all of the Ru1–Ru2 pairs at 3.04 Å, none at 5.54 Å and all of the Ru2–Ru2 pairs at 5.73 Å)", "energy_meV_per_magnetic_atom": -0.5}, {"order": "spins opposed in none of the Ru2–Ru2 pairs at 2.71 Å, all of the Ru1–Ru2 pairs at 3.04 Å, all at 5.54 Å and none of the Ru2–Ru2 pairs at 5.73 Å", "energy_meV_per_magnetic_atom": 0}, {"order": "spins opposed in none of the Ru2–Ru2 pairs at 2.71 Å, half of the Ru1–Ru2 pairs at 3.04 Å, half at 5.54 Å and all of the Ru2–Ru2 pairs at 5.73 Å", "energy_meV_per_magnetic_atom": 45}, {"order": "spins opposed in all of the Ru2–Ru2 pairs at 2.71 Å, all of the Ru1–Ru2 pairs at 3.04 Å, half at 5.54 Å and half of the Ru2–Ru2 pairs at 5.73 Å", "energy_meV_per_magnetic_atom": 50}]}, "structure": {"cell": {"a": 11.439, "b": 5.949, "c": 5.154, "beta": 110.88}, "sites": [["Na", "4i", 0.272, 0, 0.8328], ["Ru", "2a", 0, 0, 0], ["Ru", "4h", 0, 0.2724, 0.5], ["O", "4i", 0.0926, 0, 0.4031], ["O", "4i", 0.3864, 0, 0.5385], ["O", "8j", 0.0952, 0.2272, 0.8887]], "relaxed_in": "r²SCAN", "starting_structure": "a calculated one from the Alexandria database"}, "ground_state": {"method": "r²SCAN", "program": "dft", "energy_above_hull_meV_per_atom": 55}, "notes_on_the_results": {"notes": ["By their coarse meshes of k-points, the list's energies can be several meV off.", "The magnetic order is undecided, since the lowest states are too close to rank with confidence. One of them has a net moment of 2.0 μB per formula unit, and the values are for another. Spins are parallel out to 2.71 Å, and opposed in all of the Ru1–Ru2 pairs at 3.04 Å and in none of the Ru2–Ru2 pairs at 3.24 Å. The spins form alternating (1 0 −1) layers, 2.6 Å apart.", "This is the lowest state found from 14 collinear starts. The list's distances and energies, per Ru, are from rougher runs with fewer k-points, on the structure relaxed from parallel spins. With the full k-points, and relaxed only where that promised a gain, this state lies 0.5 meV per Ru below the state that parallel spins led to. Relaxing this order promised next to no gain, so its structure is the one to which the parallel start relaxed. Some spins of a parallel start turned over by themselves, so there is no relaxed parallel state to compare with. The list leaves out further states, from +46 up. In the list, the state at +50 is a metal.", "Without a U, the gap in r²SCAN of a compound with moments on an open d shell can be several times too narrow.", "The ground state leaves out spin–orbit coupling, which is strong on Ru, and can change or remove the moments, and with them the order and any gap."]}}